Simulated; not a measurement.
{"formula": "Ba6Au2I3Br", "space_group": "C2/m", "property": "Bader charges", "method": {"name": "r²SCAN+rVV10, with Bader's analysis of the density", "program": "our DFT code", "known_error": "In our tests on over 100 crystals, our DFT code's and VASP's mean charges of an element differed by 0.01 e in the median, and by about 0.3 e at most, in perchlorates, where our DFT code's match a calculation with all the electrons."}, "notes": ["A Bader charge is not an oxidation state: in a salt it's usually smaller, and in an alloy it also counts how the atoms share the space.", "Our own script averages the atoms' charges, and gives any maximum of the density on a bond between two like atoms of a non-metal or metalloid to those atoms.", "Electrons between the atoms, as in an electride, count as an atom's unless the density has a maximum there.", "The values leave out spin–orbit coupling."], "structure": {"cell": {"a": 8.145, "b": 14.059, "c": 9.002, "beta": 107.31}, "sites": [["Ba", "4i", 0.2227, 0, 0.2127], ["Ba", "8j", 0.246, 0.3259, 0.2156], ["Au", "4g", 0, 0.1676, 0], ["I", "2c", 0, 0, 0.5], ["I", "4h", 0, 0.3401, 0.5], ["Br", "2b", 0, 0.5, 0]], "relaxed_in": "r²SCAN+rVV10", "starting_structure": "a calculated one from the Alexandria database"}, "values": {"mean_charges_e": {"Ba": 1.24, "Au": -1.93, "I": -0.9, "Br": -0.92}, "mean_basin_volumes_Å3": {"Ba": 31.7, "Au": 49.6, "I": 54.1, "Br": 40.2}}, "ground_state": {"method": "r²SCAN+rVV10", "program": "our DFT code", "energy_above_hull_meV_per_atom": 15, "magnetic_order": "none"}, "notes_on_the_results": {"notes": ["The remaining notes are on the crystal's structure and ground state.", "Spin–orbit coupling takes the ground state's density of states at the Fermi level from 0.27 to 0.35 per eV per atom."]}, "run_times": {"this_property": ["Our DFT code, r²SCAN+rVV10 single point with Bader charges (12 atoms, 180 k-points): 40 s on 16 vCPUs (Intel Xeon)."]}}